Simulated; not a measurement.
{"formula": "CaLaAgF6", "space_group": "P3", "property": "Raman spectrum", "method": {"name": "harmonic modes at Γ, from force constants, Born charges and Raman tensors by perturbation theory in r²SCAN, with Placzek's formula for a powder's areas at 532 nm and 300 K, off resonance", "program": "The DFT code, with our own scripts for the modes, their symmetries and their areas", "known_error": "In our tests on 40 insulators, half of 110 measured Raman lines were met within 1.4%, and nine in ten within 7%; the line of largest area was the one that is measured strongest in 8 of 10 crystals (whose spectra we took from memory), and no efficiency was set against a measured one."}, "notes": ["Strongest means of largest area. Widths aren't calculated, and a narrow line may stand taller.", "Only a few kinds of bond are examined in naming a mode's motion, so it may also stretch others.", "Stability away from Γ wasn't calculated.", "The remaining notes are on the crystal's structure and ground state.", "r²SCAN puts Cu's and Ag's filled d levels too high, so such a compound's gap is typically 1 to 2 eV too narrow, and can close."], "caution": "Some of these results are doubtful; see the notes after them.", "structure": {"cell": {"a": 6.218, "c": 3.694}, "sites": [["Ag", "1a", 0, 0, 0], ["Ca", "1b", "1/3", "2/3", 0.398], ["La", "1c", "2/3", "1/3", 0.8902], ["F", "3d", 0.0885, 0.6808, 0.8964], ["F", "3d", 0.3902, 0.0828, 0.3924]], "relaxed_in": "r²SCAN", "starting_structure": "a calculated one, made by putting other elements into a structure from the Materials Project or the Crystallography Open Database and relaxing it with the learned potential PET-OMat"}, "values": {"lines_allowed_by_symmetry": 16, "strongest_line_cm-1": 268, "strongest_line_percent_of_area": 24, "strongest_line_efficiency_1e-9_per_cm_per_sr": 15, "total_efficiency_1e-9_per_cm_per_sr": 61, "lines": [{"frequency_cm-1": 17, "symmetry": "A", "area_percent_of_strongest": null, "kinetic_energy_and_motion": "Ag 73%"}, {"frequency_cm-1": 114, "symmetry": "E", "area_percent_of_strongest": 27, "kinetic_energy_and_motion": "Ag 64%, La 18%, F 16%"}, {"frequency_cm-1": 142, "symmetry": "A", "area_percent_of_strongest": 1, "kinetic_energy_and_motion": "Ca 47%, La 37%, F 16%"}, {"frequency_cm-1": 173, "symmetry": "A", "area_percent_of_strongest": 3, "kinetic_energy_and_motion": "F 98%"}, {"frequency_cm-1": 202, "symmetry": "E", "area_percent_of_strongest": 22, "kinetic_energy_and_motion": "F 92%; bends AgF₆ groups"}, {"frequency_cm-1": 215, "symmetry": "E", "area_percent_of_strongest": 17, "kinetic_energy_and_motion": "Ca 65%, F 25%"}, {"frequency_cm-1": 218, "symmetry": "A", "area_percent_of_strongest": 2, "kinetic_energy_and_motion": "F 53%, Ca 38%"}, {"frequency_cm-1": 227, "symmetry": "E", "area_percent_of_strongest": 12, "kinetic_energy_and_motion": "F 74%, La 20%"}, {"frequency_cm-1": 233, "symmetry": "E", "area_percent_of_strongest": 21, "kinetic_energy_and_motion": "F 77%; stretches La–F"}, {"frequency_cm-1": 265, "symmetry": "A", "area_percent_of_strongest": 51, "kinetic_energy_and_motion": "F 100%; turns AgF₆ groups"}, {"frequency_cm-1": 268, "symmetry": "E", "area_percent_of_strongest": 100, "kinetic_energy_and_motion": "F 100%; stretches La–F"}, {"frequency_cm-1": 276, "symmetry": "E", "area_percent_of_strongest": 59, "kinetic_energy_and_motion": "F 91%; bends AgF₆ groups"}, {"frequency_cm-1": 293, "symmetry": "A", "area_percent_of_strongest": 3, "kinetic_energy_and_motion": "F 95%; bends AgF₆ groups"}, {"frequency_cm-1": 326, "symmetry": "E", "area_percent_of_strongest": 19, "kinetic_energy_and_motion": "F 97%; bends AgF₆ groups"}, {"frequency_cm-1": 356, "symmetry": "A", "area_percent_of_strongest": 13, "kinetic_energy_and_motion": "F 100%; stretches Ag–F symmetrically"}, {"frequency_cm-1": 396, "symmetry": "A", "area_percent_of_strongest": 62, "kinetic_energy_and_motion": "F 100%; bends AgF₆ groups"}], "optical_modes_by_where_symmetry_allows_them": {"Raman and infrared": "8A + 8E"}, "mean_electronic_permittivity": 2.69}, "ground_state": {"method": "r²SCAN", "program": "dft", "energy_above_hull_meV_per_atom": 15, "magnetic_order": "none"}, "notes_on_the_results": {"notes": ["Its lines under 50 cm⁻¹ aren't counted among the strongest, in the shares or in the efficiencies. They lie close to the laser's own line, and their areas go nearly as the inverse square of an unsure frequency. As calculated, and in percent of the strongest line above 50 cm⁻¹, the area is 60 at 17 cm⁻¹.", "For the three strongest lines above 50 cm⁻¹, the sites with at least 15% of the kinetic energy are: F2 (86%) in the E line at 268 cm⁻¹; F1 (63%) and F2 (37%) in the A line at 396 cm⁻¹; F2 (48%) and F1 (43%) in the E line at 276 cm⁻¹. An element's sites are numbered in the structure's order.", "The lowest frequency is too near zero to tell whether the crystal would distort, since for such a vibration a real one under 20 cm⁻¹ can't be told from an imaginary one.", "The polar mode at 17 cm⁻¹ is so soft that a small error in the forces would move it far.", "Polar modes are given at their transverse frequencies, with only the Raman area that is scattered within about 15 cm⁻¹ of those. Their longitudinal and oblique waves scatter at other frequencies, up to 426 cm⁻¹, and are left out of the lines, the total and the shares."]}, "run_times": {"this_property": ["r²SCAN DFPT Γ-point phonons, permittivity and Born charges with their ground state (9 atoms, 72 k-points, further k-points of its own for the field's response): 23 s on 16 vCPUs (AMD EPYC).", "r²SCAN DFPT Raman tensors and χ⁽²⁾ with their ground state (9 atoms, 45 k-points, further k-points of its own for the field's response): 47 s on 16 vCPUs (AMD EPYC).", "Together these used 19 vCPU-minutes."]}}